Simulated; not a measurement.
{"property": "adsorption energy beyond DFT", "adsorbate": "OH", "adsorbate_name": "hydroxyl radical", "adsorbate_formula": "HO", "surface": "bare Ir(111)", "series": ["Adsorption of OHx on bare Ir(111), changing the number of H", "Adsorption of the radicals CH3, NH2, OH and F on bare Ir(111), changing the element", "Adsorption of OH on the close-packed faces of bare metals, changing the metal"], "definition": "The energy of the slab with one adsorbate, less those of the relaxed clean slab and the free adsorbate, so that a negative one means binding. It has no zero-point, thermal or spin–orbit term.", "slab": "The slab was cut from the bulk crystal, with 4 atomic layers. The lowest 2 are held at the bulk's places. Its cell has 64 Ir, and one adsorbate on one side, which is 0.98 per nm².", "structures": "A value beyond DFT is from single points on r²SCAN+rVV10's lattice and structures, and not at its own minimum. The structure with the adsorbate is the lowest found in which it stays whole, from poses that learned potentials proposed. Its O is bonded to 2 Ir of the surface.", "methods": {"RPA": "Exact exchange and the RPA's correlation on PBEsol's orbitals, with PAW, cutoffs of 570 eV for the orbitals and 200 eV for the response, and the DFT code's own corrections for that cutoff and for the mesh. It takes the whole slab, without spin, in a cell 22 Å high, with a shifted 2×2 mesh, and the free adsorbate in a box, spin-polarised, with 1 unpaired electron. The slab has Fermi–Dirac smearing of 0.1 eV.", "the functionals": "Plane-wave PAW DFT, with a dipole correction and Gaussian smearing of 0.2 eV, extrapolated to none. r²SCAN+rVV10 relaxed the slabs at a cutoff of 570 eV with a shifted 2×2 mesh, and their energies are single points with a shifted 3×3 mesh. rev-vdW-DF2, vdW-DF2 and RPBE each relaxed the lowest structure and its references again, with no search of its own (so a looser form may be lower in it) and with the slab scaled to its own lattice, at 510 eV (570 for vdW-DF2). The free adsorbate is in a box, at Γ with 0.01 eV of smearing. The DFT code's cutoffs are the middle of a smooth edge, and its single points have its search for lower electronic states. The slab's runs have no spin, and that with the adsorbate was tested for a magnetic state."}, "known_errors": {"beyond DFT": "Against 14 measured energies of H, O, I, CH₃, CO and NO on late transition metals, RPA erred by 0.12 eV (6%) on average, which met our marks; r²SCAN+rVV10 erred by 0.54 eV (27%) in the same cases. In tests of convergence alone, a finer mesh or a higher response cutoff moved the RPA by 0.01 eV (1%) on average.", "the functionals": "Against 21 measured energies of atoms, CH₃, CO and NO on late transition metals, most at a higher coverage than ours, r²SCAN+rVV10 failed our check. It missed them by 0.55 eV on average (23% of their mean), always binding too strongly, and changes between like cases by 0.14 eV (38%). The other methods' errors in the energies were 20% in rev-vdW-DF2, 8% in vdW-DF2 and 8% in RPBE. For CO and NO alone r²SCAN+rVV10's error was 51%, and it put CO on another site on 4 of 5 metals where it is measured on top. Against the RPA on its own structures, on Cu, Ru, Mo and TiN, r²SCAN+rVV10 bound molecules more strongly by 0.42 eV on average (44%, in 38 cases), and atoms and radicals by 0.45 eV (12%, in 17). rev-vdW-DF2 did so by 21% and 13%. In 70 random cases, two searches that were at least as thorough as this one differed by over 0.05 eV in five (by up to 1.2 eV, or about 50%), and in a sixth only one of them found a minimum with the molecule whole. So a lower structure is missed in a few per cent or more. In 25 cases, 1.3 to 2 times the area moved the energy by 0.02 eV on average (1%), and 0.19 at most. On ten metallic faces two more held layers moved CO's and O's energies by 0.06 eV on average (2%), and by 0.13 at most. "}, "adsorption_energy_eV": {"RPA": -2.28, "r²SCAN+rVV10": -2.71, "rev-vdW-DF2": -2.8, "vdW-DF2": -2.39, "RPBE": -2.23}, "agreement": "All the methods agree on the sign.", "structure": {"about": "In Å, from the slab's nearest atom, with z along the outward normal.", "cell_ang": [[10.844, 0.0, 0.0], [-5.422, 9.391, 0.0], [0.0, 0.0, 24.0]], "adsorbate": ["O 0.65 1.18 1.66", "H -0.10 1.61 2.09"], "nearest_atoms_of_the_slab": ["Ir 0.00 0.00 0.00", "Ir 1.34 2.33 0.00", "Ir -1.45 2.39 -0.09", "Ir 2.74 -0.03 -0.08", "Ir -2.75 0.00 -0.05", "Ir -0.03 4.71 -0.05", "Ir 1.33 0.78 -2.24", "Ir 1.34 -2.36 -0.06", "Ir 4.06 2.35 -0.06", "Ir -1.37 0.78 -2.22"]}, "run_times": ["the RPA on PBEsol's orbitals, in the DFT code, 2 runs (64 to 66 atoms): 170 to 178 s each on one H200.", "the RPA on PBEsol's orbitals, for the free adsorbate, in the DFT code (2 atoms): 11 s on one H200."]}